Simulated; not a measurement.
{"formula": "TiTc4Al", "space_group": "Cmmm", "property": "orbital make-up of the electronic states", "method": {"name": "r²SCAN, with Löwdin's projections of the states", "program": "our DFT code", "known_error": "In our tests on 61 crystals, our DFT code and VASP agreed within 0.05 eV on a centre and 1 point on a share nine times in ten, but another choice of orbitals often changes a share by 10 to 60% of itself, and typically moves a centre by 0.1 eV, or by 0.3 for an early metal's d and 0.7 for a metal's p."}, "notes": ["Our DFT code projects the states on free atoms' orbitals, made orthogonal by Löwdin's method, and our own script averages over energy, so counts and shares are approximate.", "A shell's centre is the mean energy of the middle 80% of its filled states, over all its element's atoms, and its marks are the means around their 10% and 90% points. Its count includes its share of the bonds, so a formally empty shell has one too.", "Energies are from the Fermi level, and states are counted down to −12 eV, or −17 for Ti 3d and Al 3p. A shell may have gaps between its marks, so its centre is a mean and needn't be a level. Weight in a distant band can pull a mark far out, and the centre too.", "Densities of states are of both spins, and are converged to about 5%, except beside narrow peaks and in dips. Those at the Fermi level are averaged over about 0.1 eV, so beside a steep edge they take in its tail.", "The rest of the states lies in shells that aren't named, such as most elements' outer s, or in no orbital, as between the atoms. Most metals' empty p shells aren't projected on, so their neighbours' counts and shares take in part of that weight."], "structure": {"cell": {"a": 4.245, "b": 9.496, "c": 4.246}, "sites": [["Ti", "2a", 0, 0, 0], ["Tc", "4i", 0, 0.33, 0], ["Tc", "4j", 0, 0.1702, 0.5], ["Al", "2c", 0.5, 0, 0.5]], "relaxed_in": "r²SCAN", "starting_structure": "a calculated one from the Alexandria database"}, "values": {"filled_shells": {"Ti 3d": {"electrons_per_atom": 2.8, "centre_eV": -2.42, "lower_mark_eV": -4.8, "upper_mark_eV": -0.6}, "Tc 4d": {"electrons_per_atom": 6.1, "centre_eV": -2.97, "lower_mark_eV": -5.0, "upper_mark_eV": -1.1}, "Al 3p": {"electrons_per_atom": 2.4, "centre_eV": -3.47, "lower_mark_eV": -5.5, "upper_mark_eV": -1.0}}, "states_at_the_fermi_level_per_eV_per_atom": 0.38, "mean_states_per_eV_per_atom_in_ranges_from_the_fermi_level": {"−1.5 to 0 eV": 0.63, "−0.3 to 0 eV": 0.47, "0 to 0.3 eV": 0.39, "0 to 1.5 eV": 0.8}, "shares_at_the_fermi_level_percent": {"Tc 4d": 73, "Ti 3d": 12, "Al 3p": 5, "the rest": 9}, "states_at_the_fermi_level_per_eV_per_atom_of_its_element": {"Ti 3d": 0.29, "Tc 4d": 0.42, "Al 3p": 0.12}}, "ground_state": {"method": "r²SCAN", "program": "our DFT code", "energy_above_hull_meV_per_atom": 0, "magnetic_order": "none"}, "notes_on_the_results": {"notes": ["Within 1.5 eV of the Fermi level the density of states, per eV and atom and averaged over about 0.1 eV, is highest (1.46) at the upper end of that range. Within 1.5 eV of the Fermi level it is lowest (0.37) at +0.05 eV."]}, "run_times": {"this_property": ["Our DFT code, r²SCAN single point with density of states (6 atoms, 9×9×9 k-mesh, 4,624-point k-mesh for the density of states): 9 s on 16 vCPUs (AMD EPYC)."]}}